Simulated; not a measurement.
{"formula": "RuTa2O7F", "space_group": "Cmmm", "property": "altermagnetism and spin splitting", "method": {"name": "r²SCAN", "program": "dft", "known_error": "Its classing of a given order agreed with a second analysis for all 137 antiferromagnets in our tests, so it is as sure as the calculated order and structure."}, "notes": ["The values leave out spin–orbit coupling.", "The remaining notes are on the crystal's structure and ground state.", "The magnetic orders were compared without spin–orbit coupling, which is strong on Ru, and can change which is lowest.", "r²SCAN can choose the wrong magnetic order, or give one to a crystal that really has none."], "caution": "The crystal's structure or ground state is in some doubt; see the notes after the results.", "values": {"is_altermagnet": false, "largest_spin_moment_within_a_sphere_μB": 1.32}, "structure": {"cell": {"a": 6.441, "b": 10.538, "c": 3.794}, "sites": [["Ru", "2a", 0, 0, 0], ["Ta", "4i", 0, 0.3034, 0], ["O", "2d", 0, 0, 0.5], ["O", "4j", 0, 0.3201, 0.5], ["O", "8p", 0.1873, 0.1464, 0], ["F", "2b", 0.5, 0, 0]], "relaxed_in": "r²SCAN", "starting_structure": "a calculated one, made by putting other elements into a structure from the Materials Project or the Crystallography Open Database and relaxing it with the learned potential PET-OMat"}, "ground_state": {"method": "r²SCAN", "program": "dft", "energy_above_hull_meV_per_atom": 15, "magnetic_order": "antiferromagnetic"}, "notes_on_the_results": {"notes": ["In the calculated order, spins are opposed in all of the Ru–Ru pairs at 3.79 Å. The real crystal's pattern can be another.", "It isn't an altermagnet, since a translation takes one spin's atoms to the other's, which makes the two spins' bands the same at every k-point. None of the orders that were searched is one.", "The remaining notes are on the crystal's structure and ground state.", "Without a U, the gap in r²SCAN of a compound with moments on an open d shell can be several times too narrow."]}}